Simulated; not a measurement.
{"formula": "LaRuPtGe2", "space_group": "P4/nmm", "property": "Mössbauer parameters", "of": {"nucleus": "99Ru"}, "method": {"name": "r²SCAN", "program": "dft", "known_error": "In our tests its isomer shifts missed 11 measured ones by 0.06 mm/s on average, of a range of 1.9."}, "notes": ["The parameters are for atoms at rest. Velocities are for the γ ray of 89.4 keV. The coupling is eQVzz, for the excited level's tabulated quadrupole moment Q of +231 mb (Stone, IAEA, INDC(NDS)-0833, 2021).", "The isomer shift is against Ru metal, from the density at the nucleus by a straight line that is fitted to the measured shifts of 11 sites. Four of those are complex ions, which we calculated in salts of our own choice. We haven't compared this nucleus's calculated couplings with measured ones.", "Spin–orbit coupling is left out, which can move the gradients at and beside Pt. In our tests it moved some heavy elements' by next to nothing, and Bi's in Bi₂Se₃ by over half."], "values": {"sites": {"Ru": {"isomer_shift_mm_per_s": -0.43, "quadrupole_coupling_mm_per_s": 0.6, "Vzz_1e21_V_per_m2": 7.7, "asymmetry": 0, "Vzz_axis": "along c"}}}, "structure": {"origin_choice": 2, "cell": {"a": 4.383, "c": 9.892}, "sites": [["La", "2c", 0.25, 0.25, 0.2467], ["Ru", "2a", 0.75, 0.25, 0], ["Pt", "2c", 0.25, 0.25, 0.6264], ["Ge", "2b", 0.75, 0.25, 0.5], ["Ge", "2c", 0.25, 0.25, 0.8851]], "relaxed_in": "r²SCAN", "starting_structure": "a guess, made by putting other elements into another crystal's structure, and relaxing or resizing it with learned potentials"}, "ground_state": {"method": "r²SCAN", "program": "dft", "energy_above_hull_meV_per_atom": 3, "magnetic_order": "none"}, "notes_on_the_results": {"notes": ["By Löwdin's projections, Ru's d orbitals hold 7.52 electrons, and dxy + dx²−y² − (dxz + dyz)/2 − dz² is −0.30, with z along the axis of Vzz. These counts move charge from anions to cations, so they compare only between sites with like neighbours, and to about 0.03 electron. A positive imbalance makes Vzz more positive, but uneven p orbitals, which aren't counted, often outweigh it."]}, "run_times": {"this_property": ["r²SCAN single point with electric field gradients (10 atoms, 2,028 k-points): 16 s on 16 vCPUs (AMD EPYC).", "r²SCAN single point with electric field gradients (10 atoms, 968 k-points): 33 s on 4 vCPUs (AMD EPYC).", "r²SCAN single point (10 atoms, 486 k-points): 30 s on 4 vCPUs (AMD EPYC).", "Together these used 8.5 vCPU-minutes."]}}